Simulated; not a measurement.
{"formula": "Sr2Ag(PO4)2", "space_group": "C2/m", "property": "Bader charges", "method": {"name": "r²SCAN, with Bader's analysis of the density", "program": "our DFT code", "known_error": "In our tests on over 100 crystals, our DFT code's and VASP's mean charges of an element differed by 0.01 e in the median, and by about 0.3 e at most, in perchlorates, where our DFT code's match a calculation with all the electrons."}, "notes": ["Sites are numbered by element in the order of the structure's list, and are given only where an element's atoms differ by 0.05 e or more.", "A Bader charge is not an oxidation state: in a salt it's usually smaller, and in an alloy it also counts how the atoms share the space.", "Our own script averages the atoms' charges, and gives any maximum of the density on a bond between two like atoms of a non-metal or metalloid to those atoms.", "The remaining notes are on the crystal's structure and ground state.", "r²SCAN can choose the wrong magnetic order, or give one to a crystal that really has none."], "caution": "The crystal's structure or ground state is in some doubt; see the notes after the results.", "structure": {"cell": {"a": 11.746, "b": 5.24, "c": 6.52, "beta": 105.82}, "sites": [["Ag", "2a", 0, 0, 0], ["Sr", "4i", 0.33, 0, 0.2847], ["P", "4i", 0.3509, 0, 0.7846], ["O", "4i", 0.2286, 0, 0.6227], ["O", "4i", 0.4498, 0, 0.6754], ["O", "8j", 0.1424, 0.2636, 0.0667]], "relaxed_in": "r²SCAN", "starting_structure": "a calculated one, made by putting other elements into a structure from the Materials Project or the Crystallography Open Database and relaxing it with the learned potential PET-OMat"}, "values": {"mean_charges_e": {"Ag": 1.07, "Sr": 1.7, "P": 3.85, "O": -1.52}, "charges_of_unlike_sites_e": {"O1": -1.58, "O2": -1.58, "O3": -1.46}, "mean_basin_volumes_Å3": {"Ag": 19.8, "Sr": 17.3, "P": 2.8, "O": 15.9}}, "ground_state": {"method": "r²SCAN", "program": "our DFT code", "energy_above_hull_meV_per_atom": 4, "magnetic_order": "antiferromagnetic"}, "notes_on_the_results": {"notes": ["The basins leave out 3% of the cell, where the density is under 0.001 electrons per bohr³.", "The remaining notes are on the crystal's structure and ground state.", "Without a U, the gap in r²SCAN of a compound with moments on an open d shell can be several times too narrow."]}, "run_times": {"this_property": ["Our DFT code, r²SCAN single point with Bader charges (26 atoms, 108 k-points, spin-polarised): 42 s on 16 vCPUs (AMD EPYC)."]}}